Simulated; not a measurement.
{"formula": "ScZrCu2", "space_group": "P4/mmm", "property": "magnetic moments under pressure", "method": {"name": "r²SCAN, from cells of slightly less and more volume with the shape and atoms relaxed, at 0 K", "program": "dft", "known_error": "In our tests of r²SCAN on three strongly magnetic metals, the net moment's fall with pressure was within 12% of the measured one in two of them, but three times too small in YFe₂, and in 29 crystals whose d ln m/d ln V was 1 or more, another meta-GGA found no magnetic order in half, and typically differed by a factor of two in the rest."}, "notes": ["The remaining notes are on the crystal's structure and ground state.", "r²SCAN can give a metal moments that are too large, or that the real one lacks, and can choose the wrong order."], "structure": {"cell": {"a": 3.237, "c": 6.54}, "sites": [["Sc", "1a", 0, 0, 0], ["Zr", "1b", 0, 0, 0.5], ["Cu", "2h", 0.5, 0.5, 0.2461]], "relaxed_in": "r²SCAN", "starting_structure": "a calculated one from the Alexandria database"}, "values": {"log_moment_slope_with_log_volume": -0.11, "hydrostatic_bulk_modulus_GPa": 107}, "ground_state": {"method": "r²SCAN", "program": "dft", "energy_above_hull_meV_per_atom": 36, "magnetic_order": "antiferromagnetic"}, "notes_on_the_results": {"notes": ["With 2% less and more volume (steps of 0.02 in ln V), and the shape and atoms relaxed, in the same magnetic order, the pressure changes by +2.24 and −2.06 GPa, which is a bulk modulus of 107 GPa. Each 1% of volume changes a by 0.35% and c by 0.31%.", "The integral of the spin density's size, which is 0.21 μB per atom, changes by +0.29% when squeezed and by −0.13% when stretched, so d ln m/d ln V is −0.11.", "The remaining notes are on the crystal's structure and ground state.", "The crystal's relaxation began in space group Pmmm with 4 atoms in the primitive cell, and ended within 0.03 Å of the higher symmetry of space group P4/mmm."]}, "run_times": {"this_property": ["r²SCAN relaxation in a fixed cell, 5 runs (8 atoms, 676 k-points, spin-polarised): from 12 s (1 step) to 30 s (3 steps) on 16 vCPUs (AMD EPYC), summing to 1.8 min."]}}